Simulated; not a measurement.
{"formula": "Bi2Ir2O7", "space_group": "Fd-3m", "property": "surface energy and work function", "of": {"face": "(1 1 0)", "termination": "half a plane of BiIr, with 2 O at 0.32 Å beneath it as cut"}, "method": {"name": "r²SCAN on a slab", "program": "dft", "known_error": "In our r²SCAN tests, work functions were 0.2 eV too low on average and up to 0.7 (37 faces of 16 crystals), and five elements' mean surface energies within 21% of measurement; compounds' are untested."}, "notes": ["The surface stress is rough: in our test on one face of a metal, it went from 0.8 to 1.9 N/m with the mesh and the thickness.", "The cut leaves half of one plane on each side, and a face that ends in a whole plane can have very different values.", "The cut breaks 21.2 Bi–O (2.24 to 2.53 Å) and 7.9 Ir–O (2.01 Å) bonds per nm², for the two new faces together.", "The slab is bare and stoichiometric. A learned potential (PET-OMat) chose its cut and starting positions, from which r²SCAN relaxed it. A reconstruction may have been missed, and no other thickness was tried.", "The values leave out spin–orbit coupling."], "structure": {"origin_choice": 2, "cell": {"a": 10.334}, "sites": [["Bi", "16c", 0, 0, 0], ["Ir", "16d", 0.5, 0.5, 0.5], ["O", "8a", 0.125, 0.125, 0.125], ["O", "48f", 0.4191, 0.125, 0.125]], "relaxed_in": "r²SCAN", "starting_structure": "a calculated one from the Materials Project", "slab": {"atoms": 66, "thickness_A": 11.0, "surface_cell": {"a": 7.31, "b": 10.33, "gamma": 90.0}}}, "values": {"surface_energy_J_per_m2": 1.26, "work_function_eV": 4.86, "tensile_surface_stress_averaged_over_directions_N_per_m": -0.9, "outer_atoms_move_out_from_slab_middle_A": {"Bi": 0.05, "Ir": -0.54}}, "ground_state": {"method": "r²SCAN", "program": "dft", "energy_above_hull_meV_per_atom": 0, "magnetic_order": "none"}, "notes_on_the_results": {"notes": ["Another cut of this face gives 1.3 J/m², as the mean of its two sides."]}, "run_times": {"this_property": ["The learned potential PET-OMat, first guess at the structure, which DFT may not use (22 atoms): 7 s on 4 vCPUs (Intel Xeon).", "The learned potential PET-OMat, screening and relaxations of candidate slabs, 5 runs: from 51 s (at most 112 atoms, 1 face) to 5.3 min (at most 112 atoms, 7 faces) on 16 vCPUs, summing to 14 min.", "r²SCAN relaxation in a fixed cell, 4 runs (cell with vacuum): from 4.0 min (44 atoms, 25 k-points, 5 steps) to 26 min (66 atoms, 20 k-points, 9 steps) on 16 vCPUs (Intel Xeon), summing to 62 min.", "r²SCAN single point, 7 runs: from 32 s (22 atoms, 704 k-points) to 7.0 min (66 atoms, 48 k-points, cell with vacuum) on 16 vCPUs, summing to 16 min.", "Together these used 25 vCPU-hours.", "These runs were for 4 cuts of its faces together."]}}